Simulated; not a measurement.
{"formula": "TlSb(SO4)2", "space_group": "P-3", "property": "refractive index and optical absorption", "method": {"name": "r²SCAN with spin–orbit coupling, by independent particles, with the shift that would give HSE06's gap without the coupling, and without excitons, local fields or phonons", "program": "dft", "known_error": "In our tests it missed 15 measured gaps of compounds of Tl, Pb or Bi by 0.4 eV on average, mostly too low, and eight refractive indices were 4% too high."}, "notes": ["Each transition is smeared by 0.1 eV, which limits how well an onset is placed.", "The remaining notes are on the crystal's structure and ground state.", "The gap in r²SCAN is typically 20 to 30% too narrow, by our tests.", "With spin–orbit coupling a gap in r²SCAN is usually too narrow, so it needn't be nearer the real one than the gap without."], "caution": "The crystal's structure or ground state is in some doubt; see the notes after the results.", "structure": {"cell": {"a": 5.033, "c": 8.59}, "sites": [["Tl", "1a", 0, 0, 0], ["Sb", "1b", 0, 0, 0.5], ["S", "2d", "1/3", "2/3", 0.2735], ["O", "2d", "1/3", "2/3", 0.1043], ["O", "6g", 0.0611, 0.3822, 0.334]], "relaxed_in": "r²SCAN", "starting_structure": "a calculated one, made by putting other elements into a structure from the Materials Project or the Crystallography Open Database and relaxing it with the learned potential PET-OMat"}, "values": {"refractive_index_at_long_wavelengths": 1.84, "electronic_permittivity": 3.37, "refractive_index_at_589_nm": 1.88, "refractive_index_at_589_nm_by_polarisation": {"across c": 1.87, "along c": 1.9}, "birefringence_at_long_wavelengths": 0.03, "birefringence_at_589_nm": 0.029, "abbe_number": 29, "onset_of_direct_absorption_at_1_per_μm_eV": 5.04, "onset_above_band_gap_eV": 0.07, "onset_of_direct_absorption_at_10_per_μm_eV": 5.06, "direct_absorption_at_589_nm_per_μm": 0, "efficiency_of_an_ideal_solar_cell_0.5_μm_thick_by_direct_absorption_percent": 0.0}, "ground_state": {"method": "r²SCAN", "program": "dft", "energy_above_hull_meV_per_atom": 34, "magnetic_order": "none"}, "notes_on_the_results": {"notes": ["Every transition is moved up by 0.87 eV, which without the coupling would make the least direct gap 5.30 eV, as in HSE06. The coupling narrows r²SCAN's least direct gap by 0.27 eV, to 4.17 eV, which the shift makes 5.04 eV. It narrows r²SCAN's band gap by 0.31 eV, and the same change turns the 5.28 eV in HSE06 into 4.96 eV.", "Up to 12 eV, the mean ε₂, smoothed by 0.1 eV, has 5 peaks, of which the lowest in energy and the most prominent are 3.8 at 5.2 eV, 2.7 at 5.9 eV, 4.4 at 6.5 eV and 4.2 at 8.8 eV.", "Without the coupling, by the same functional and shift, absorption would reach 1 per μm at 5.30 eV, which is 0.02 eV above its band gap of 5.28 eV; the index at 589 nm would be 1.87; the Abbe number would be 30.0; a film's efficiency would be 0.0%.", "The remaining notes are on the crystal's structure and ground state.", "The crystal lies 34 meV per atom above another structure of this formula, one built by analogy with a form of TlBiS₂O₈, in space group C2/c."]}, "run_times": {"this_property": ["r²SCAN single point, 2 runs (12 atoms): 7 s (75 k-points) and 21 s (243 k-points) on 4 vCPUs (Intel Xeon).", "HSE06 single point with band energies (12 atoms, 36 k-points, bands at 4 k-points): 25 s on 16 vCPUs (Intel Xeon).", "r²SCAN+SOC single point with band energies (12 atoms, 75 k-points, with a search for the band edges over many further k-points): 4 s on 16 vCPUs (AMD EPYC).", "r²SCAN+SOC single point with independent-particle optics (12 atoms, 196 k-points, 5,292-point k-mesh for the optics, 168 bands): 9.4 min on 16 vCPUs (Intel Xeon).", "r²SCAN single point with independent-particle optics (12 atoms, 196 k-points, 5,292-point k-mesh for the optics, 84 bands): 59 s on 16 vCPUs (Intel Xeon).", "r²SCAN single point with independent-particle optics (12 atoms, 150 k-points, 75-point k-mesh for the optics, 84 bands, k·p interpolation between the k-points): 54 s on 4 vCPUs (Intel Xeon).", "Together these used 3.0 vCPU-hours."]}}